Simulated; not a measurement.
{"formula": "SrGeO3", "space_group": "Pm-3m", "property": "the elastic constants, and the bulk, shear and Young's moduli", "method": {"name": "small strains, starting from the crystal as relaxed in PBE+D3", "program": "our DFT code", "run_in": "PBE+D3", "as_run": ["Our DFT code strained the relaxed crystal, in PBE+D3."], "in_general": "The cell is strained slightly along each independent direction, its atoms are relaxed, and the elastic constants are read from the stresses, in the ground state's own method and magnetic order. The moduli are Hill's means for a dense polycrystal at 0 K. They say how a perfect crystal gives at first, and nothing of when it yields or breaks. Our DFT code, VASP or ABINIT gives the forces and stresses, and our own scripts fit the constants to them. Outside our DFT code they also relax the atoms, and they correct VASP's stress for its cutoff."}, "notes": ["Our DFT code strained the relaxed crystal, in PBE+D3."], "structure": {"cell": {"a": 3.827}, "sites": [["Sr", "1a", 0, 0, 0], ["Ge", "1b", 0.5, 0.5, 0.5], ["O", "3c", 0, 0.5, 0.5]], "relaxed_in": "PBE+D3", "starting_structure": "a measured one from the Crystallography Open Database"}, "values": {"bulk_modulus_in_GPa": 170, "shear_modulus_in_GPa": 124, "Young's_modulus_in_GPa": 298}, "notes_on_the_results": {"notes": ["Elastic constants in GPa (atoms relaxed under strains of about 2%): C₁₁ = 300, C₁₂ = 105, C₄₄ = 145.", "A polycrystal, by Hill's mean: bulk modulus 170 GPa, shear modulus 124 GPa, Young's modulus 298 GPa, Poisson's ratio 0.21."]}, "run_times": {"this_calculation": ["Our DFT code, PBE+D3 relaxation in a fixed cell for the elastic constants, 2 runs (5 atoms, 18×18×18 k-mesh, 1 step): 5 to 6 s each on 16 vCPUs (AMD EPYC)."]}}